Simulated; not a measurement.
{"formula": "Fe14GaGe", "space_group": "Cmmm", "property": "relaxed structure and formation energy", "method": {"name": "r²SCAN", "program": "dft", "known_error": "On magnetic metals in our tests, it missed measured formation enthalpies by 0.08 eV per atom and volumes by 2% on average. Its competing phases and elements may have used one too. Put on one zero, their energies agreed within 0.13 meV per atom in nine of ten, but about one magnetic run in fifty ended in another state."}, "notes": ["A learned potential took the relaxation's first steps, and DFT finished it. No distortion of lower symmetry was looked for, except any that an order of spins or orbitals brings, so the crystal may be unstable against one.", "The hull is built from a list of measured and predicted phases of these elements, in the same method. Most of those were relaxed by a learned potential and then loosely by DFT, which in a few left the potential's cell as it was.", "In our tests the cohesive energies of 22 transition metals missed by 0.4 eV per atom on average, and a compound carries its elements' errors in proportion.", "The states at the Fermi level are averaged over about 0.1 eV.", "A label such as Fe1 counts that element's sites, in the structure's order.", "The formation energy is relative to ferromagnetic bcc Fe, α-Ga and diamond Ge.", "Our list of phases has no other structure of this formula, so none was compared.", "r²SCAN puts the magnetic metals Cr, Fe and Co too low in energy beside many of their compounds, so one that has been made can seem unstable, most of all where that element is among its competing phases. In our tests, the formation energies of CoSb, Co₂P, Zr₂Co, HfCo₂, FeGe, FeSi and Cr₃Si lay about 0.1 to 0.2 eV per atom above measured ones, but those of Pt's alloys with Cr or Fe (CrPt₃, FePt, FePt₃ and Fe₃Pt) lay about as far below.", "r²SCAN can give a metal moments that are too large, or that the real one lacks, and can choose the wrong order."], "values": {"formation_energy_eV_per_atom": -0.037, "energy_above_hull_meV_per_atom": 28, "cohesive_energy_eV_per_atom": 4.54, "band_gap_eV": 0.0, "states_at_fermi_level_per_eV_per_atom": 0.53, "unenhanced_sommerfeld_coefficient_mJ_per_K2_per_mol_of_atoms": 1.25, "density_g_per_cm3": 8.02, "volume_Å3_per_atom": 11.97, "magnetic_order": "ferromagnetic", "kind_of_order_is_decided_in_this_method": true, "net_moment_μB_per_formula_unit": 36.32, "dimensions_of_bonding": 3, "is_polar": false, "nearest_neighbours_Å": {"Fe–Fe": 2.46, "Fe–Ga": 2.5, "Fe–Ge": 2.5}, "neighbours": {"Fe1 and Fe2": "12 Fe (8 at 2.46 to 2.50 and 4 at 2.84 to 2.85 Å)", "Fe3": "12 Fe (4 at 2.50, 4 at 2.52 and 4 at 2.80 Å)", "Fe4": "8 Fe (4 at 2.47 and 4 at 2.85 Å), 2 Ge at 2.50 Å and 2 Ga at 2.50 Å", "Fe5": "10 Fe (8 at 2.47 to 2.52 and 2 at 2.84 to 2.85 Å), 1 Ga at 2.80 Å and 1 Ge at 2.81 Å", "Fe6": "10 Fe at 2.46 to 2.85 Å, 1 Ge at 2.52 Å and 1 Ga at 2.53 Å", "Ga": "12 Fe (4 at 2.50, 4 at 2.53 and 4 at 2.80 Å)", "Ge": "12 Fe (4 at 2.50, 4 at 2.52 and 4 at 2.81 Å)"}, "shortest_distances_of_other_pairs_Å": {"Ga–Ge": 3.0}, "lowest_mixture_of_other_formulas": [{"formula": "Fe9Ge", "space_group": "C2/m", "share_of_atoms": 0.625, "formation_energy_eV_per_atom": -0.05, "structure_is_by_analogy": true}, {"formula": "Fe5Ga", "space_group": "C2/m", "share_of_atoms": 0.375, "formation_energy_eV_per_atom": -0.09, "structure_is_by_analogy": true}], "energy_above_that_mixture_meV_per_atom": 28}, "structure": {"cell": {"a": 5.994, "b": 8.007, "c": 7.979}, "sites": [["Fe", "2a", 0, 0, 0], ["Fe", "2b", 0.5, 0, 0], ["Fe", "4e", 0.25, 0.25, 0], ["Fe", "4f", 0.25, 0.25, 0.5], ["Fe", "8n", 0, 0.2503, 0.2537], ["Fe", "8o", 0.2498, 0, 0.2452], ["Ga", "2c", 0.5, 0, 0.5], ["Ge", "2d", 0, 0, 0.5]], "relaxed_in": "r²SCAN", "before_relaxation": {"source": "a calculated one from the Alexandria database", "space_group": "Cmmm", "cell": {"a": 5.879, "b": 8.005, "c": 7.997}, "sites": [["Fe", "2a", 0, 0, 0], ["Fe", "2b", 0.5, 0, 0], ["Fe", "4e", 0.25, 0.25, 0], ["Fe", "4f", 0.25, 0.25, 0.5], ["Fe", "8n", 0, 0.2509, 0.2509], ["Fe", "8o", 0.2486, 0, 0.2454], ["Ga", "2c", 0.5, 0, 0.5], ["Ge", "2d", 0, 0, 0.5]]}}, "notes_on_the_results": {"notes": ["The relaxed crystal is itself among the listed phases, one from Alexandria."]}, "run_times": {"relaxation_and_ground_state": ["The learned potential PET-OMat, first guess at the structure, which DFT may not use (16 atoms): 11 s on 4 vCPUs (AMD EPYC).", "r²SCAN single point, 3 runs (16 atoms): from 22 s (240 k-points, light settings) to 4.4 min (1,152 k-points, spin-polarised) on 4 vCPUs, summing to 5.3 min.", "r²SCAN single point, 41 runs (spin-polarised): from 12 s (16 atoms, 240 k-points, light settings) to 2.0 min (32 atoms, 484 k-points) on 16 vCPUs (AMD EPYC), summing to 20 min.", "r²SCAN relaxation (16 atoms, 240 k-points, spin-polarised, 7 steps): 2.1 min on 4 vCPUs (Intel Xeon Platinum 8375C).", "r²SCAN relaxation, 4 runs (spin-polarised): from 35 s (16 atoms, 192 k-points, 6 steps) to 86 s (32 atoms, 120 k-points, 6 steps) on 16 vCPUs (AMD EPYC), summing to 3.8 min.", "r²SCAN single point, 4 runs (16 atoms, 240 k-points, spin-polarised, light settings): 45 s to 4.6 min each on 16 vCPUs, summing to 8.1 min.", "r²SCAN single point with band energies (16 atoms, 1,152 k-points, bands at 200 k-points, spin-polarised): 3.8 min on 16 vCPUs (Intel Xeon).", "Together these used 10 vCPU-hours."]}}